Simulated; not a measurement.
{"series": "CHCHCCHC* → CCHCCHC* + H*, on the clean faces of conductors", "what_changes": "the face", "about": "These values are gathered from the members' own records, and the series may have further members that aren't given here. A pair of members is compared in the methods that have both. The methods disagree on it if two put it in opposite orders, each by more than any stated margin, and it's otherwise too close to tell if one is within that margin. Signs are counted likewise. A percentage is null where the mean size is within the margin. Agreement between methods doesn't show that they're right.", "quantities": [{"quantity": "the reaction's energy, in eV", "methods_and_checks": ["Plane-wave PAW DFT. rev-vdW-DF2 made the structures and vibrations, from starts that learned potentials proposed, and r²SCAN+rVV10, optB88-vdW and RPBE are single points on those structures. optB88-vdW is close kin to rev-vdW-DF2, so their agreement shows little, and RPBE has no dispersion, so it binds large fragments too weakly. A star marks what is adsorbed. Each fragment is alone in its cell on a clean face, where a film that grows is crowded and rough. Energies are electronic, with no zero-point energy unless they say so. Against 9 binding energies of H, O and small molecules on Ru, Rh and Ir, derived from measurements, the mean absolute error was 0.33 eV (29% of the mean size) in rev-vdW-DF2, 0.49 (43%) in r²SCAN+rVV10, 0.33 (29%) in optB88-vdW and 0.29 (25%) in RPBE. In rev-vdW-DF2, all of them were too strong. RPBE's error is mostly that of NH₃ and two alkanes, which it binds too weakly or not at all. In rev-vdW-DF2, 7 differences between them of over 0.2 eV (0.61 on average) were 25% off, and 100% had the right sign. So rev-vdW-DF2 missed our pass mark (0.2 eV and 25%, with differences under 50% off and 85% right in sign). Trends between faces are barely tested. No measured case had a halogen, a precursor or a large ligand, or was on Mo or a compound."], "members": [{"member": "Ni(111)", "rev-vdW-DF2": 0.12, "r²SCAN+rVV10": 0.19, "optB88-vdW": 0.17, "RPBE": 0.2}, {"member": "Rh(111)", "rev-vdW-DF2": 0.3, "r²SCAN+rVV10": 0.26, "optB88-vdW": 0.38, "RPBE": 0.35}], "agreement": {"margin": 0.05, "all methods but RPBE": {"on_each_member's_sign": {"agree": 2, "disagree": 0}, "on_each_pair's_order": {"agree": 1, "disagree": 0}}, "all methods": {"on_each_member's_sign": {"agree": 2, "disagree": 0}, "on_each_pair's_order": {"agree": 1, "disagree": 0}}, "r²SCAN+rVV10 against rev-vdW-DF2": {"on_each_member's_sign": {"agree": 2, "disagree": 0}, "on_each_pair's_order": {"agree": 1, "disagree": 0}, "mean_difference": 0.015, "mean_absolute_difference_as_percent_of_the_mean_size": 26.2, "mean_absolute_difference_in_changes_between_members_as_percent_of_their_mean_size": 61.1}, "optB88-vdW against rev-vdW-DF2": {"on_each_member's_sign": {"agree": 2, "disagree": 0}, "on_each_pair's_order": {"agree": 1, "disagree": 0}, "mean_difference": 0.065, "mean_absolute_difference_as_percent_of_the_mean_size": 31.0, "mean_absolute_difference_in_changes_between_members_as_percent_of_their_mean_size": 16.7}, "RPBE against rev-vdW-DF2": {"on_each_member's_sign": {"agree": 2, "disagree": 0}, "on_each_pair's_order": {"agree": 1, "disagree": 0}, "mean_difference": 0.065, "mean_absolute_difference_as_percent_of_the_mean_size": 31.0, "mean_absolute_difference_in_changes_between_members_as_percent_of_their_mean_size": 16.7}}}, {"quantity": "the barrier, as the rise from the reactants to the highest of them, the top and the products, in eV", "methods_and_checks": ["Plane-wave PAW DFT. rev-vdW-DF2 made the structures and vibrations, from starts that learned potentials proposed, and r²SCAN+rVV10, optB88-vdW and RPBE are single points on those structures. optB88-vdW is close kin to rev-vdW-DF2, so their agreement shows little, and RPBE has no dispersion, so it binds large fragments too weakly. A star marks what is adsorbed. Each fragment is alone in its cell on a clean face, where a film that grows is crowded and rough. Energies are electronic, with no zero-point energy unless they say so. Against 15 barriers of small molecules on Ru, Rh, Ir and NiAl, derived from measurements (three are those of functionals that match molecular beams, one of them RPBE), the mean absolute error was 0.41 eV (46% of the mean size) in rev-vdW-DF2, 0.50 (55%) in r²SCAN+rVV10, 0.35 (39%) in optB88-vdW and 0.16 (18%) in RPBE. On average rev-vdW-DF2 put the 7 from the gas 0.56 eV (77%) too low, the 5 splittings on the surface 0.29 eV (31%) too low and the 3 recombinations 0.28 eV (22%) too high. In rev-vdW-DF2, 29 differences between them of over 0.2 eV (0.87 on average) were 58% off, and 86% had the right sign. So rev-vdW-DF2 missed our pass mark (0.2 eV and 25%, with differences under 50% off and 85% right in sign). RPBE met it. Trends between faces are barely tested. No measured case had a halogen, a precursor or a large ligand, or was on Mo or a silicide."], "members": [{"member": "Ni(111)", "rev-vdW-DF2": 0.75, "r²SCAN+rVV10": 0.8, "optB88-vdW": 0.81, "RPBE": 0.84}, {"member": "Rh(111)", "rev-vdW-DF2": 0.76, "r²SCAN+rVV10": 0.78, "optB88-vdW": 0.86, "RPBE": 0.84}], "agreement": {"margin": 0.05, "all methods but RPBE": {"on_each_member's_sign": {"agree": 2, "disagree": 0}, "on_each_pair's_order": {"agree": 0, "disagree": 0, "too_close_to_tell": 1}}, "all methods": {"on_each_member's_sign": {"agree": 2, "disagree": 0}, "on_each_pair's_order": {"agree": 0, "disagree": 0, "too_close_to_tell": 1}}, "r²SCAN+rVV10 against rev-vdW-DF2": {"on_each_member's_sign": {"agree": 2, "disagree": 0}, "on_each_pair's_order": {"agree": 0, "disagree": 0, "too_close_to_tell": 1}, "mean_difference": 0.035, "mean_absolute_difference_as_percent_of_the_mean_size": 4.6, "mean_absolute_difference_in_changes_between_members_as_percent_of_their_mean_size": null}, "optB88-vdW against rev-vdW-DF2": {"on_each_member's_sign": {"agree": 2, "disagree": 0}, "on_each_pair's_order": {"agree": 0, "disagree": 0, "too_close_to_tell": 1}, "mean_difference": 0.08, "mean_absolute_difference_as_percent_of_the_mean_size": 10.6, "mean_absolute_difference_in_changes_between_members_as_percent_of_their_mean_size": null}, "RPBE against rev-vdW-DF2": {"on_each_member's_sign": {"agree": 2, "disagree": 0}, "on_each_pair's_order": {"agree": 0, "disagree": 0, "too_close_to_tell": 1}, "mean_difference": 0.085, "mean_absolute_difference_as_percent_of_the_mean_size": 11.3, "mean_absolute_difference_in_changes_between_members_as_percent_of_their_mean_size": null}}}]}